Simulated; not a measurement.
{"formula": "ZrNBr", "space_group": "R-3m", "property": "point defect", "of": {"defect": "O on Br's site"}, "method": {"name": "r²SCAN+rVV10 supercell at one k-point, searched from several starting structures in PBEsol, relaxed in VASP, given its energies by single points in our DFT code, corrected for its size, and set against HSE06's band edges", "program": "VASP 6.6.1 for the supercells' structures, with our DFT code for their energies, our DFT code for the band edges and the permittivity, and pydefect 0.10.1 for the correction", "known_error": "Twenty-four acceptors' levels were 0.26 eV from measured ones on average, and mostly too deep; formation energies were 0.5 eV off for Schottky and Frenkel pairs, nearly all in halides, and a like calculation of neutral oxygen vacancies was 0.8 eV off. All those tests but the oxygen vacancies' had VASP's energies for the supercells, and not our DFT code's. The cells weren't relaxed again in our DFT code, which would usually change the energies only slightly."}, "notes": ["Charges from +1 to −1 were calculated, in a supercell of 48 atoms whose images lie 9.6 Å apart. There, at one mean-value k-point, away from Γ, VASP relaxed ten defect structures with PBEsol, and then, with r²SCAN+rVV10, the best at each charge that the defect held. A relaxation stops, often at its first step in the second functional, once it is predicted to gain under 4 meV more in the first or 8 meV in the second, and that gain is counted. One that runs out of steps may have up to 50 meV left. The size correction (after Kumagai and Oba) uses a static permittivity of 5.9 to 14.4 by axis.", "Br₂, N₂ and O₂ are taken as no richer than at 1000 K and 1 bar, and all else is at 0 K.", "The remaining notes are on the crystal's structure and ground state.", "The gap in r²SCAN+rVV10 is typically 20 to 30% too narrow, by our tests."], "caution": "Some of these results are doubtful; see the notes after them.", "structure": {"cell": {"a": 3.641, "c": 29.342}, "sites": [["Zr", "6c", 0, 0, 0.1224], ["N", "6c", 0, 0, 0.1961], ["Br", "6c", 0, 0, 0.3884]], "relaxed_in": "r²SCAN+rVV10", "starting_structure": "a calculated one from the Materials Project"}, "values": {"host_band_gap_eV": 2.37, "stable_charges": [1, 0, -1], "transition_levels": [{"charges": "+1/0", "above_valence_band_eV": 0.08, "below_conduction_band_eV": 2.28}, {"charges": "0/-1", "above_valence_band_eV": 0.12, "below_conduction_band_eV": 2.25, "kind": "shallow acceptor"}], "formation_energy_with_fermi_level_at_valence_band_top_eV": {"+1": 2.45, "0": 2.54, "-1": 2.65}, "formation_energy_with_fermi_level_in_mid_gap_eV": 1.47, "growth_for_these_energies": {"favours_the_defect": "most", "chemical_potentials_from_elements_at_0_K_eV": {"O": -4.19, "Br": -1.76}, "in_equilibrium_with": ["N₂ gas at 1000 K and 1 bar", "solid ZrN from our own calculations", "solid Zr₄O₅N₂ from the Materials Project"]}}, "ground_state": {"method": "r²SCAN+rVV10", "program": "our DFT code", "energy_above_hull_meV_per_atom": 0, "magnetic_order": "none"}, "notes_on_the_results": {"notes": ["Aligned by the mean electrostatic potential, HSE06's valence-band top lies 0.40 eV below r²SCAN+rVV10's, and its conduction-band bottom 0.24 eV above r²SCAN+rVV10's, whose gap is 1.73 eV with the supercell's settings. Unless it is said below, a deep level stays put while those edges move, so its depth changes by that edge's shift.", "The formation energies and levels are from single points in our DFT code with r²SCAN+rVV10, at the same k-point, on the structures that VASP relaxed: the perfect cell's and the defect's at charges of +1 and −1. The elements' energies are our DFT code's too, as the chemical potentials are. The structures, the spins, the orbitals that decide which states count and the band masses are VASP's. So are r²SCAN's own gap and band edges above.", "The level (0/−1) is shallow: no deeper state of its hole was found by a search that began in PBEsol, and a hydrogen-like model with a calculated band mass of 0.97 free-electron masses binds it by roughly 0.12 eV.", "At a charge of −1, it has 3 Zr at 2.15 Å and 3 N at 2.64 Å, where Br had 3 Zr at 2.89 Å and 3 N at 3.20 Å, and lies 1.0 Å off the site. At a charge of +1, it has 3 N at 1.53 to 3.07 Å and 2 Zr at 2.11 Å, where Br had 3 Zr at 2.89 Å and 3 N at 3.20 Å (of which 1 Zr is now 3.32 Å away), and lies 1.6 Å off the site.", "The level (+1/0) lies so near the valence-band top that the charge +1 may not be stable. Only the nearest neighbours are listed, so longer bonds may be left out."]}, "run_times": {"this_property": ["Our DFT code, r²SCAN single point, 2 runs (6 atoms): 6 s (100 k-points) and 9 s (432 k-points) on 4 vCPUs (AMD EPYC).", "Our DFT code, r²SCAN single point with band energies, 2 runs (6 atoms, 100 k-points): 7 s (bands at 33 k-points) and 8 s (bands at 81 k-points) on 4 vCPUs (AMD EPYC).", "Our DFT code, HSE06 single point with band energies (6 atoms, 100 k-points, bands at 1 k-point): 21 s on 16 vCPUs (AMD EPYC).", "Our DFT code, r²SCAN single point with band energies (6 atoms, 169 k-points, bands at 4 k-points): 6 s on 4 vCPUs (AMD EPYC).", "Our DFT code, r²SCAN DFPT Γ-point phonons, permittivity and Born charges with their ground state (6 atoms, 169 k-points, further k-points of its own for the field's response): 14 s on 16 vCPUs (AMD EPYC).", "pydefect, finite-size charge corrections, 9 runs: 2 to 3 s each on 4 vCPUs (AMD EPYC), summing to 19 s.", "Our DFT code, r²SCAN+rVV10 single point, 3 runs (48 atoms, 1 k-point): from 21 s to 23 s (both of those: charged cell) on 4 vCPUs (Intel Xeon), summing to 65 s.", "Our DFT code, r²SCAN+rVV10 single point with band energies (6 atoms, 169 k-points, bands at 4 k-points): 4 s on 4 vCPUs (Intel Xeon).", "Its runs, timed or not, include those on the perfect crystal, and any on an element, but not those behind its hull of competing phases."]}}